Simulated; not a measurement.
{"formula": "RbSn2Br5", "space_group": "I4/mcm", "property": "relaxed structure and ground state", "method": {"name": "rev-vdW-DF2", "program": "VASP 6.6.1", "in_general": "The crystal is relaxed with density functional theory in VASP, a plane-wave PAW code, using rev-vdW-DF2, a nonlocal van der Waals functional, with spin. DFT starts from a learned potential's guess (PET-MAD or PET-OMat) where that lies near the starting structure, and from the starting structure too where the guess goes far. A few collinear magnetic orders are tried wherever a moment survives, and the relaxation keeps the starting symmetry unless such an order lowers it. All this is at 0 K, for perfectly ordered crystals, without zero-point energy, spin–orbit coupling or a Hubbard U. VASP gives the energies, forces and stresses, and our own optimiser moves the atoms and the cell, with the stress corrected for the finite cutoff."}, "values": {"volume_Å3_per_atom": 31.73, "density_g_per_cm3": 4.73, "formation_energy_eV_per_atom": -1.091, "band_gap_eV": 2.28, "least_direct_gap_eV": 2.46, "magnetic_order": "none"}, "structure": {"cell": {"a": 8.358, "c": 14.536}, "sites": [["Rb", "4a", 0, 0, 0.25], ["Sn", "8h", 0.1726, 0.6726, 0], ["Br", "4c", 0, 0, 0], ["Br", "16l", 0.1577, 0.6577, 0.3638]], "relaxed_in": "rev-vdW-DF2", "starting_structure": "a calculated one from the Materials Project", "before_relaxation": {"space_group": "I4/mcm", "cell": {"a": 8.472, "c": 15.096}, "sites": [["Rb", "4a", 0, 0, 0.25], ["Sn", "8h", 0.1815, 0.6815, 0], ["Br", "4c", 0, 0, 0], ["Br", "16l", 0.1631, 0.6631, 0.3672]]}}, "notes_on_the_results": {"notes": ["Relaxed RbSn₂Br₅: space group I4/mcm, 16 atoms in the primitive cell, 31.73 Å³ per atom, 4.73 g/cm³", "Neighbours: Rb has 10 Br (8 at 3.56 and 2 at 3.63 Å). Sn has 8 Br (2 at 2.82, 2 at 3.09 and 4 at 3.40 Å). Br1 has 4 Sn at 3.09 Å and 2 Rb at 3.63 Å. Br2 has 3 Sn (1 at 2.82 and 2 at 3.40 Å) and 2 Rb at 3.56 Å.", "Formation energy: −1.091 eV per atom, from bcc Rb (space group Im-3m), grey Sn (space group Fd-3m) and solid Br₂ (space group Cmce).", "Magnetism: no moments survive from a start with parallel spins.", "Band gap (rev-vdW-DF2): 2.28 eV, indirect, from a point near k = (0.3, 0.25, 1) to the zone-boundary point k = (0, 0, 1). At their nearest, the two edges' k-points lie 0.29 Å⁻¹ apart. The least direct gap is 2.46 eV, at the zone-boundary point k = (0, 0, 1). Here k is in the reciprocal axes of the conventional cell."]}, "run_times": {"this_calculation": ["VASP, rev-vdW-DF2 single point, 2 runs (16 atoms): 64 s (16 k-points, spin-polarised, light settings) and 69 s (36 k-points) on 32 vCPUs (AMD EPYC).", "The learned potential PET-OMat, finite-difference Hessian to precondition DFT's relaxation (16 atoms): 10 s on 4 vCPUs (Intel Xeon).", "VASP, rev-vdW-DF2 relaxation (16 atoms, 16 k-points, 5 steps): 3.2 min on 32 vCPUs (AMD EPYC).", "VASP, rev-vdW-DF2 single point with band energies (16 atoms, 16 k-points, bands at 79 k-points): 5.6 min on 32 vCPUs (AMD EPYC).", "Together these used 5.9 vCPU-hours."]}}